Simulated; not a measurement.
{"formula": "Ru3PdGa4", "space_group": "Pmmm", "property": "plasma frequency and Fermi velocity", "method": {"name": "r²SCAN", "program": "The DFT code and BoltzTraP2 26.3.1", "known_error": "In our tests on 28 metals, its plasma frequencies missed the measured ones by 13% in the median and were mostly too high, most of all in the magnets Fe and FeSn, at 1.7 and 2.6 times the measured."}, "notes": ["BoltzTraP2 interpolated the bands from 792 irreducible k-points. The sums over the Fermi surface are at 300 K, without spin–orbit coupling. The plasma frequency is Drude's, unscreened. All electrons are taken to have one mean free path λ, which isn't calculated. Correlations that make electrons heavier are left out."], "values": {"plasma_frequency_eV": 5.05, "rms_fermi_velocity_1e5_m_per_s": 6.6, "resistivity_times_mean_free_path_1e-16_ohm_m2": 13.5, "lowest_plasma_frequency_eV": 4.47, "highest_plasma_frequency_eV": 5.51, "resistivity_times_mean_free_path_along_best_axis_1e-16_ohm_m2": 11.7, "resistivity_times_mean_free_path_along_worst_axis_1e-16_ohm_m2": 16.9}, "structure": {"cell": {"a": 3.06, "b": 4.209, "c": 8.483}, "sites": [["Ru", "1a", 0, 0, 0], ["Ru", "2r", 0, 0.5, 0.2582], ["Pd", "1c", 0, 0, 0.5], ["Ga", "1f", 0.5, 0.5, 0], ["Ga", "1h", 0.5, 0.5, 0.5], ["Ga", "2s", 0.5, 0, 0.2408]], "relaxed_in": "r²SCAN", "starting_structure": "a calculated one from the Alexandria database"}, "ground_state": {"method": "r²SCAN", "program": "dft", "energy_above_hull_meV_per_atom": 2, "magnetic_order": "none"}, "notes_on_the_results": {"notes": ["The plasma frequency is 5.51 eV along b, 5.11 along a and 4.47 along c, with a root mean square of 5.05. On their own k-mesh, these sums have 0.31 states per eV and atom at the Fermi level.", "The resistivity times λ is 11.7 × 10⁻¹⁶ Ω m² along b, 13.0 along a and 16.9 along c, with a harmonic mean of 13.5."]}, "run_times": {"this_property": ["r²SCAN single point with band energies (8 atoms, 420 k-points, bands at 130 k-points): 19 s on 4 vCPUs (AMD EPYC).", "r²SCAN single point with band energies, 4 runs (8 atoms, 420 k-points): from 10 s (bands at 320 k-points) to 16 s (bands at 792 k-points) on 16 vCPUs (AMD EPYC), summing to 50 s.", "BoltzTraP2, band interpolation and Boltzmann transport, 3 runs (8 atoms, 6 bands): from 9 s (322 irreducible k-points) to 12 s (792 irreducible k-points) on 4 vCPUs (AMD EPYC), summing to 32 s.", "Together these used 17 vCPU-minutes."]}}